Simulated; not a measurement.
{"material": "amorphous Zn₅₇Si₂₂Sn₂₁ oxide", "family": "amorphous oxide semiconductors", "design": {"base": "Zn", "second": "Sn", "second_percent": 21, "third": "Si", "third_percent": 22, "fourth": null, "fourth_percent": 0}, "nominal_atomic_percent": {"O": 58.85, "Si": 9.05, "Sn": 8.64, "Zn": 23.46}, "method": "One cell of this glass, which learned potentials quenched from the melt and DFT then relaxed. One cell's values scatter about the glass's. Springs kept the hot anions from pairing. So fast a quench leaves more disorder than a real glass has, and the composition may really crystallise or unmix. VASP then calculated the cells in r²SCAN+rVV10 at one k-point, without spin. A cell counts as relaxed if no force is over 0.15 eV/Å. A learned potential proposes how the ions follow a strain or a field, and directions in which it slides are pinned. That can leave one cell's modulus a fifth too high. The moduli are Voigt's averages, an upper bound. Neighbours are counted within 1.32 times the cation's usual distance to its three nearest anions, and their means are over the cations. The mean bond length averages each kind of bond's median. The formation energy is from the elements' crystals and molecules, whose runs had their own cutoff and k-meshes, with no correction. The electrons' responses are plain r²SCAN's. ε∞ is from our DFT code, by perturbation theory on a 3×3×3 mesh, with the cells as VASP had relaxed them. The ions' part of κ is VASP's, with Born charges from a finite field at one k-point. The spectrum is VASP's, of independent electrons on a 3×3×3 mesh, with the empty bands raised by HSE06's shift. Tauc's line is fitted where α is 30,000 to 200,000 per cm, and no gap is given where it ends well below the cells' lowest transitions. The index is at 633 nm, from our DFT code's ε∞, with that spectrum's dispersion.", "check_against_measurements": {"summary": "Against measurements on dense films and bulk glasses of oxides and oxynitrides, this method's mean error, and its root-mean-square error in a change, were: density 1% low and 5% (45 cases); Young's modulus 18% low and 21% (29 cases); index 1% high and 3% (34 cases); dielectric constant κ 3% low and 37% (76 cases); Tauc gap 13% low and 23% (31 cases, and 1 with no value). Over amorphous materials of all sorts, they were 1% high and 2% for 50 bond lengths, and 1% high and 13% for 53 coordination numbers. No formation energy or thermal conductivity was compared. Those cases had ε∞ from VASP's finite field at one k-point, so the index and κ with our DFT code's ε∞ haven't been compared with measurements.", "properties": {"density": {"bar": "met", "least_change_taken_as_resolved": "12%"}, "Young's modulus": {"bar": "missed, with an error in a change of 21% (23% among films), against a bar of 11% and 64% for predicting no change", "least_change_taken_as_resolved": "26%"}, "refractive index": {"bar": "missed, with an error in a change of 4.1% among films, against a bar of 3.5% and 19% for predicting no change", "least_change_taken_as_resolved": "7%"}, "dielectric constant κ": {"bar": "missed, with an error in a change of 37% (45% among films), against a bar of 15% and 90% for predicting no change", "least_change_taken_as_resolved": "57%"}, "mean bond length": {"bar": "missed, with an error in a change of 2.7% among films, against a bar of 2% and 22% for predicting no change", "least_change_taken_as_resolved": "4%"}, "mean coordination number": {"bar": "missed, with an error in a change of 13% (15% among films), against a bar of 10% and 69% for predicting no change", "least_change_taken_as_resolved": "17%"}}}, "atoms_in_the_cell": {"O": 60, "Si": 9, "Sn": 9, "Zn": 24}, "density_g_per_cm3": 5.21, "youngs_modulus_gpa": 95.659, "mean_coordination": 4.595, "mean_bond_length_angstrom": 1.943, "formation_energy_ev_per_atom": -2.01, "static_dielectric_constant": 11.181, "refractive_index": 1.934, "bulk_modulus_gpa": 110.256, "shear_modulus_gpa": 35.288, "electronic_dielectric_constant": 3.619, "hse06_gap_between_levels_at_gamma_ev": 3.09, "failures": [], "structure_from_the_learned_potential": {"cubic_cell_side_angstrom": 10.724, "positions_angstrom": {"O": [[0.539, 4.743, 6.736], [5.315, 8.169, 6.19], [0.744, 2.659, 4.513], [4.383, 8.498, 0.801], [1.11, 2.823, 10.166], [8.384, 1.312, 6.712], [3.91, 9.076, 3.857], [2.557, 3.227, 2.685], [8.862, 3.615, 10.474], [0.228, 5.088, 9.175], [10.634, 8.223, 5.543], [10.667, 5.824, 3.941], [3.17, 1.424, 4.591], [6.463, 2.494, 4.19], [3.169, 4.309, 8.463], [8.131, 5.824, 9.141], [1.669, 0.725, 1.691], [7.3, 1.651, 1.658], [10.455, 7.456, 8.076], [9.832, 10.474, 1.378], [6.845, 9.711, 2.626], [5.088, 8.215, 8.772], [1.126, 8.168, 0.322], [7.747, 8.498, 5.015], [2.625, 6.893, 8.327], [2.899, 4.093, 5.135], [6.422, 4.575, 5.579], [8.806, 3.549, 4.767], [1.486, 9.369, 3.512], [5.228, 2.472, 7.012], [9.889, 6.012, 0.988], [7.363, 4.889, 3.092], [8.466, 6.261, 6.181], [1.819, 5.408, 0.717], [4.858, 4.93, 2.122], [4.192, 2.67, 0.027], [9.607, 8.17, 2.823], [2.928, 10.237, 10.219], [9.085, 0.458, 4.242], [6.839, 9.893, 7.677], [4.136, 10.205, 7.26], [6.076, 10.7, 4.962], [5.522, 10.717, 10.23], [2.755, 1.86, 7.992], [0.573, 0.06, 9.298], [1.6, 9.239, 7.243], [7.685, 8.532, 10.574], [4.879, 5.741, 7.358], [0.161, 2.078, 7.323], [9.695, 9.884, 7.29], [10.319, 3.038, 1.83], [4.347, 6.023, 10.118], [6.697, 6.346, 1.033], [2.408, 7.042, 2.633], [8.444, 3.773, 7.87], [4.338, 0.304, 1.711], [8.496, 0.891, 9.834], [5.823, 6.897, 3.624], [6.324, 3.758, 9.569], [2.486, 7.238, 5.163]], "Si": [[0.041, 8.699, 7.059], [7.278, 3.884, 4.371], [2.55, 8.167, 3.821], [5.426, 9.157, 7.551], [6.169, 5.832, 2.466], [7.853, 4.188, 9.364], [4.337, 10.067, 0.404], [3.819, 5.82, 8.587], [2.333, 2.798, 4.249]], "Sn": [[5.885, 8.791, 4.182], [9.647, 0.919, 8.296], [0.877, 10.161, 0.465], [9.253, 7.217, 4.557], [7.244, 0.81, 3.446], [9.625, 5.554, 7.642], [1.356, 3.445, 8.23], [0.038, 4.322, 0.373], [2.417, 10.712, 8.333]], "Zn": [[9.052, 1.827, 0.852], [7.106, 2.723, 6.889], [4.64, 1.024, 5.834], [2.932, 5.055, 2.3], [2.444, 2.31, 0.882], [5.823, 7.608, 10.462], [10.391, 10.051, 3.343], [2.961, 0.129, 3.097], [1.017, 6.921, 9.501], [4.458, 2.665, 8.807], [1.461, 5.555, 5.26], [2.967, 7.177, 0.62], [0.402, 7.006, 2.05], [10.244, 3.94, 3.48], [8.355, 9.136, 1.549], [7.268, 10.135, 9.593], [5.095, 4.422, 0.245], [8.024, 10.158, 6.084], [6.465, 6.417, 6.374], [4.546, 4.155, 6.151], [9.877, 2.001, 5.471], [8.432, 6.763, 0.123], [3.178, 7.942, 6.783], [5.635, 1.615, 0.778]]}}, "structure_relaxed_by_dft": {"cubic_cell_side_angstrom": 10.706, "positions_angstrom": {"O": [[0.54, 4.729, 6.717], [5.293, 8.164, 6.179], [0.74, 2.643, 4.513], [4.389, 8.499, 0.808], [1.091, 2.795, 10.137], [8.363, 1.308, 6.703], [3.891, 9.073, 3.864], [2.564, 3.214, 2.692], [8.836, 3.628, 10.484], [0.222, 5.07, 9.156], [10.603, 8.192, 5.52], [10.655, 5.814, 3.912], [3.158, 1.403, 4.599], [6.431, 2.507, 4.155], [3.163, 4.305, 8.461], [8.1, 5.819, 9.107], [1.668, 0.718, 1.7], [7.302, 1.656, 1.657], [10.432, 7.442, 8.057], [9.81, 10.459, 1.373], [6.819, 9.698, 2.616], [5.077, 8.199, 8.761], [1.141, 8.154, 0.335], [7.719, 8.465, 5.007], [2.606, 6.89, 8.327], [2.895, 4.075, 5.142], [6.412, 4.572, 5.58], [8.788, 3.534, 4.755], [1.462, 9.32, 3.484], [5.226, 2.471, 7.006], [9.901, 6.025, 0.956], [7.367, 4.918, 3.104], [8.45, 6.239, 6.167], [1.828, 5.376, 0.71], [4.864, 4.903, 2.117], [4.178, 2.658, 0.027], [9.569, 8.146, 2.805], [2.928, 10.236, 10.209], [9.058, 0.449, 4.236], [6.836, 9.873, 7.659], [4.128, 10.196, 7.26], [6.061, 10.692, 4.956], [5.521, 0.017, 10.203], [2.754, 1.857, 7.96], [0.565, 0.039, 9.282], [1.596, 9.232, 7.209], [7.687, 8.522, 10.538], [4.865, 5.746, 7.352], [0.173, 2.067, 7.302], [9.682, 9.872, 7.265], [10.318, 3.024, 1.826], [4.34, 6.023, 10.117], [6.697, 6.354, 1.032], [2.43, 7.01, 2.628], [8.456, 3.748, 7.873], [4.351, 0.32, 1.724], [8.484, 0.91, 9.817], [5.775, 6.893, 3.606], [6.307, 3.745, 9.548], [2.485, 7.211, 5.158]], "Si": [[0.04, 8.681, 7.034], [7.261, 3.886, 4.363], [2.544, 8.141, 3.817], [5.417, 9.148, 7.542], [6.158, 5.83, 2.459], [7.838, 4.182, 9.354], [4.342, 10.069, 0.408], [3.806, 5.821, 8.585], [2.331, 2.781, 4.254]], "Sn": [[5.866, 8.783, 4.176], [9.633, 0.922, 8.276], [0.876, 10.144, 0.469], [9.221, 7.186, 4.534], [7.22, 0.815, 3.441], [9.61, 5.538, 7.623], [1.359, 3.438, 8.209], [0.044, 4.314, 0.37], [2.409, 10.696, 8.321]], "Zn": [[9.058, 1.809, 0.852], [7.099, 2.733, 6.88], [4.623, 1.021, 5.848], [2.933, 5.045, 2.315], [2.433, 2.309, 0.884], [5.826, 7.608, 10.443], [10.357, 10.021, 3.336], [2.961, 0.123, 3.096], [0.993, 6.907, 9.505], [4.459, 2.646, 8.795], [1.458, 5.538, 5.241], [2.977, 7.163, 0.619], [0.406, 7.003, 2.06], [10.24, 3.924, 3.476], [8.326, 9.124, 1.54], [7.262, 10.131, 9.572], [5.072, 4.405, 0.238], [8.017, 10.139, 6.059], [6.452, 6.424, 6.373], [4.536, 4.154, 6.154], [9.859, 1.991, 5.466], [8.431, 6.755, 0.104], [3.179, 7.922, 6.771], [5.639, 1.637, 0.783]]}}, "run_times": ["r²SCAN response to a field in our DFT code, 4 runs (97 to 102 atoms): 23 to 32 s each on one H100."]}